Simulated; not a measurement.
{"formula": "Y4NiAl", "space_group": "P2_1/m", "property": "plasma frequency and Fermi velocity", "method": {"name": "r²SCAN", "program": "The DFT code and BoltzTraP2 26.3.1", "known_error": "In our tests on 28 metals, its plasma frequencies missed the measured ones by 13% in the median and were mostly too high, most of all in the magnets Fe and FeSn, at 1.7 and 2.6 times the measured."}, "notes": ["BoltzTraP2 interpolated the bands from 1442 irreducible k-points. The sums over the Fermi surface are at 300 K, without spin–orbit coupling. The plasma frequency is Drude's, unscreened. All electrons are taken to have one mean free path λ, which isn't calculated. Correlations that make electrons heavier are left out."], "structure": {"cell": {"a": 5.304, "b": 7.038, "c": 8.364, "beta": 100.8}, "sites": [["Y", "2e", 0.1359, 0.25, 0.0543], ["Y", "2e", 0.7804, 0.25, 0.6199], ["Y", "4f", 0.3317, 0.5117, 0.759], ["Ni", "2e", 0.6426, 0.25, 0.9466], ["Al", "2e", 0.2247, 0.25, 0.4229]], "relaxed_in": "r²SCAN", "starting_structure": "a calculated one from the Alexandria database"}, "values": {"plasma_frequency_eV": 2.08, "rms_fermi_velocity_1e5_m_per_s": 2.31, "resistivity_times_mean_free_path_1e-16_ohm_m2": 28.6, "lowest_plasma_frequency_eV": 1.78, "highest_plasma_frequency_eV": 2.36, "resistivity_times_mean_free_path_along_best_axis_1e-16_ohm_m2": 22.9, "resistivity_times_mean_free_path_along_worst_axis_1e-16_ohm_m2": 36.6}, "ground_state": {"method": "r²SCAN", "program": "dft", "energy_above_hull_meV_per_atom": 80, "magnetic_order": "none"}, "notes_on_the_results": {"notes": ["The plasma frequency is 2.36 eV at 4° from c, 2.05 along b and 1.78 at 4° from the normal to the bc plane, with a root mean square of 2.08. On their own k-mesh, these sums have 0.79 states per eV and atom at the Fermi level.", "The resistivity times λ is 22.9 × 10⁻¹⁶ Ω m² at 4° from c, 29.4 along b and 36.6 at 4° from the normal to the bc plane, with a harmonic mean of 28.6.", "The remaining notes are on the crystal's structure and ground state.", "The crystal lies 80 meV per atom above another structure of this formula, one built by analogy with a form of Y₄NiIn, in space group F-43m."]}, "run_times": {"this_property": ["r²SCAN single point with band energies, 8 runs (12 atoms, 144 k-points): from 17 s to 71 s (both of those: bands at 721 k-points) on 16 vCPUs, summing to 4.0 min.", "BoltzTraP2, band interpolation and Boltzmann transport, 4 runs (12 atoms, 8 bands): from 2 s (84 irreducible k-points) to 8 s (1,442 irreducible k-points) on 4 vCPUs (AMD EPYC), summing to 15 s.", "Together these used 65 vCPU-minutes."]}}